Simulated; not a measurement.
{"formula": "Rb4OBrCl", "space_group": "Cmcm", "property": "refractive index and optical absorption", "method": {"name": "r²SCAN+rVV10 by independent particles, moved to HSE06's gap, without excitons, local fields, phonons or spin–orbit coupling", "program": "dft", "known_error": "In our tests on 54 crystals with direct gaps over 1.2 eV, it missed the refractive index measured below the gap by 3% on average, while Abbe numbers were about a quarter too high, and absorption near the edge was often only half the measured."}, "notes": ["The onsets share the error of HSE06's gap. In our tests on 150 semiconductors to which it gave 1 to 4 eV, HSE06 missed the measured gap by 0.3 eV on average, and was up to about 1 eV too narrow in ionic ones."], "caution": "Some of these results are doubtful; see the notes after them.", "values": {"refractive_index_at_long_wavelengths": 1.6, "electronic_permittivity": 2.56, "refractive_index_at_589_nm": 1.63, "refractive_index_at_589_nm_by_polarisation": {"along a": 1.6, "along b": 1.69, "along c": 1.6}, "birefringence_at_long_wavelengths": 0.035, "birefringence_at_589_nm": 0.093, "abbe_number": null, "onset_of_direct_absorption_at_1_per_μm_eV": 2.36, "onset_above_band_gap_eV": 0.67, "onset_of_direct_absorption_at_10_per_μm_eV": 5.82, "direct_absorption_at_589_nm_per_μm": 0.58, "efficiency_of_an_ideal_solar_cell_0.5_μm_thick_by_direct_absorption_percent": 15.2}, "structure": {"cell": {"a": 7.56, "b": 16.817, "c": 7.569}, "sites": [["Rb", "4c", 0, 0.089, 0.25], ["Rb", "4c", 0, 0.4045, 0.25], ["Rb", "8d", 0.25, 0.25, 0], ["O", "4c", 0, 0.2471, 0.25], ["Br", "4c", 0, 0.6072, 0.25], ["Cl", "4c", 0, 0.888, 0.25]], "relaxed_in": "r²SCAN+rVV10", "starting_structure": "a calculated one from the Alexandria database"}, "ground_state": {"method": "r²SCAN+rVV10", "program": "dft", "energy_above_hull_meV_per_atom": 35, "magnetic_order": "none"}, "notes_on_the_results": {"notes": ["Every transition is moved up by 0.93 eV, which makes the least direct gap 1.70 eV, as in HSE06. That is also its band gap.", "The transition across r²SCAN+rVV10's least direct gap, at Γ, is weak: its Kane energy 2|p|²/m is 0.10 eV, as a mean over polarisations (0.16 along a, 0.00 along b and 0.15 along c). That is summed over the 2 transitions within about 0.03 eV of the lowest. No transition at that point up to 3.0 eV higher has a mean Kane energy of 1 eV.", "Direct absorption that is under 1 per μm, but can still matter in a thick piece, begins at the least direct gap of 1.70 eV.", "Some polarisation reaches 1 per μm at 2.31 eV, and at 3.28 eV all of them do, a spread of 0.96 eV. By axis, it is first reached at 3.25 eV along a, 2.31 eV along b and 3.28 eV along c.", "Up to 9 eV, the mean ε₂, smoothed by 0.1 eV, has a peak of 2.6 at 8.1 eV.", "Light of 589 nm lies above the direct gap, so the index there is the real part of a complex one, which we haven't tested and which can change fast with the wavelength. The mean index rises by 0.0013 from 656 to 486 nm, for an Abbe number of 491.1, which doesn't count, since the crystal absorbs at or near those wavelengths.", "Sunlight (AM1.5G) offers 22.6 mA/cm² above the band gap of 1.70 eV, of which a film 500 nm thick on a mirror, with no reflection at its front, absorbs 12.0. With only the radiative loss of a perfect absorber with that gap, a film's efficiency would be 15.2%. That is as uncertain as the absorption near the edge.", "The shift exceeds the gap that it corrects, so the strength of the absorption near the edge is uncertain.", "The remaining notes are on the crystal's structure and ground state.", "At its size, the gap in r²SCAN+rVV10 is typically 20 to 40% too narrow, by our tests, and can be under half the real one."]}, "run_times": {"this_property": ["HSE06 single point (14 atoms, 36 k-points): 19 s on 32 vCPUs (Intel Xeon).", "r²SCAN+rVV10 single point with independent-particle optics (14 atoms, 90 k-points, 139 bands, k·p interpolation between the k-points): 2.8 min on 4 vCPUs (Intel Xeon).", "r²SCAN+rVV10 single point with independent-particle optics (14 atoms, 90 k-points, 1 k-point for the optics, 24 empty bands): 20 s on 16 vCPUs (Intel Xeon).", "Together these used 27 vCPU-minutes."]}}